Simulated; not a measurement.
{"formula": "SrLa4Al4TiO15", "space_group": "Cmmm", "property": "dielectric response", "method": {"name": "r²SCAN perturbation theory, at 0 K", "program": "dft", "known_error": "In our tests against measurements, in r²SCAN, electronic permittivities under 5, in transition metals' compounds, were typically 10% off (4 crystals), and static ones from 20 to 40 were 16% off (20, mostly measured at room temperature)."}, "notes": ["The indices and the reflectance, at normal incidence, hold well below the gap and above the vibrations, and the polarisability is by Clausius and Mossotti's relation. A single permittivity is a mean over directions, and the single index and the reflectance follow from the mean electronic permittivity. The principal indices are listed lowest first, and the birefringence is their spread.", "Tensors have x along a and y in the plane of a and b, and a Born tensor is that of the atom at its site's listed position, with a row for each direction of the field. An element's sites are numbered in the structure's order.", "The listed frequencies are harmonic, at Γ and transverse, with each degenerate set given once. Stability away from Γ wasn't calculated.", "The remaining notes are on the crystal's structure and ground state.", "In a wide-gap oxide of Ti, V, Nb, Ta, Mo or W, the gap in r²SCAN is typically 0 to 15% below the measured edge of absorption, by our tests."], "caution": "Some of these results are doubtful; see the notes after them.", "values": {"static_permittivity": 36.9, "electronic_permittivity": 4.6, "ionic_permittivity": 32.3, "refractive_index": 2.14, "principal_refractive_indices": [2.127, 2.153, 2.154], "birefringence": 0.027, "reflectance_below_the_gap": 0.133, "electronic_polarisability_Å3_per_formula_unit": 36.1, "static_permittivity_tensor": [[33.2, 0, 0], [0, 37.9, 0], [0, 0, 39.6]], "electronic_permittivity_tensor": [[4.53, 0, 0], [0, 4.64, 0], [0, 0, 4.64]], "born_charges_e": [{"site": "Sr", "mean": 2.6, "tensor": [[2.95, 0, 0], [0, 2.27, 0], [0, 0, 2.57]]}, {"site": "La1", "mean": 4.51, "tensor": [[4.44, 0, 0], [0, 4.65, 0], [0, 0, 4.43]]}, {"site": "La2", "mean": 4.36, "tensor": [[4.11, 0, 0], [0, 4.5, 0], [0, 0, 4.46]]}, {"site": "Al1", "mean": 3.21, "tensor": [[3.47, 0, 0], [0, 3.2, 0], [0, 0, 2.96]]}, {"site": "Al2", "mean": 2.96, "tensor": [[2.9, 0, 0], [0, 3.05, 0], [0, 0, 2.93]]}, {"site": "Ti", "mean": 5.78, "tensor": [[4.88, 0, 0], [0, 5.67, 0], [0, 0, 6.8]]}, {"site": "O1", "mean": -2.98, "tensor": [[-1.54, 0, 0], [0, -2.01, 0], [0, 0, -5.41]]}, {"site": "O2", "mean": -2.49, "tensor": [[-2.45, 0.03, 0], [0, -2.57, 0], [0, 0, -2.45]]}, {"site": "O3", "mean": -2.52, "tensor": [[-2.74, 0, 0], [0, -2.35, 0], [0, 0, -2.47]]}, {"site": "O4", "mean": -2.5, "tensor": [[-2.44, 0, 0], [0, -2.61, 0], [0, 0, -2.45]]}, {"site": "O5", "mean": -2.61, "tensor": [[-2.76, 0.82, 0], [0.69, -2.89, 0], [0, 0, -2.19]]}, {"site": "O6", "mean": -2.5, "tensor": [[-2.47, 0.11, 0], [0.02, -2.52, 0], [0, 0, -2.51]]}], "infrared_active_frequencies_cm-1": [85, 87, 103, 103, 116, 119, 148, 149, 152, 154, 186, 196, 242, 246, 259, 282, 290, 291, 313, 338, 356, 368, 391, 398, 411, 442, 479, 491, 512, 537, 576, 586, 597, 621, 634, 654, 654, 742, 768], "permittivity_that_each_adds": [0.0, 0.0, 0.25, 0.0, 1.23, 0.86, 5.29, 8.61, 2.2, 6.42, 0.17, 0.32, 0.58, 0.68, 0.01, 0.17, 0.05, 0.0, 0.0, 0.29, 0.22, 1.25, 0.29, 1.24, 0.98, 0.47, 0.06, 0.03, 0.01, 0.05, 0.0, 0.03, 0.08, 0.04, 0.1, 0.15, 0.13, 0.0, 0.01], "other_optical_frequencies_cm-1": [83, 84, 90, 122, 131, 141, 144, 182, 204, 278, 284, 297, 298, 313, 318, 319, 321, 354, 362, 364, 382, 405, 458, 480, 523, 542, 561, 589, 610, 627, 631, 733, 789], "highest_polar_longitudinal_frequency_cm-1": 783}, "measured": ["Measured on Sr0.2La0.8Ti0.2Al0.8O3 (alloy): static permittivity 26.7 (at microwave frequencies)."], "structure": {"cell": {"a": 5.378, "b": 26.954, "c": 3.822}, "sites": [["Sr", "2a", 0, 0, 0], ["La", "4i", 0, 0.2, 0], ["La", "4i", 0, 0.3973, 0], ["Al", "4j", 0, 0.1013, 0.5], ["Al", "4j", 0, 0.2992, 0.5], ["Ti", "2c", 0.5, 0, 0.5], ["O", "2b", 0.5, 0, 0], ["O", "4f", 0.25, 0.25, 0.5], ["O", "4i", 0, 0.1031, 0], ["O", "4i", 0, 0.2998, 0], ["O", "8q", 0.2485, 0.4478, 0.5], ["O", "8q", 0.2487, 0.3491, 0.5]], "relaxed_in": "r²SCAN", "starting_structure": "a calculated one from the Alexandria database"}, "ground_state": {"method": "r²SCAN", "program": "dft", "energy_above_hull_meV_per_atom": 9, "magnetic_order": "none"}, "notes_on_the_results": {"notes": ["The k-mesh may be coarse for the vibrations. It wasn't refined further, since a small error in their forces would change the static permittivity by under 4%.", "Of the 32.3 that the ions add to the mean permittivity, 8.61 comes from the vibration at 149 cm⁻¹ (kinetic energy 52% O, 24% La and 13% Sr), 6.42 from that at 154 cm⁻¹ (52% O, 24% La, 13% Sr and 11% Al) and 5.29 from that at 148 cm⁻¹ (38% La, 35% O and 19% Sr). The lowest vibration that adds 0.1 or more is at 103 cm⁻¹ (63% Sr and 32% La), and adds 0.25. The polar vibrations' mean frequency, weighted by what each adds and taken over inverse squares, is 161 cm⁻¹.", "The lowest optical vibration's kinetic energy is 88% La, and the highest one's 94% O.", "The structure's symmetry forbids piezoelectricity."]}, "run_times": {"this_property": ["r²SCAN DFPT Γ-point phonons, permittivity and Born charges with their ground state (25 atoms, 30 k-points, further k-points of its own for the field's response): 67 s on 16 vCPUs (AMD EPYC)."]}}